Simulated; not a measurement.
{"title": "The residual resistivity of Pd2Si (Fe2P type) with a long-range order of 0.90", "composition, at.%": {"Si": 33.3, "Pd": 66.7}, "the perfect crystal": "Pd2Si (Fe2P type), P-62m (189)", "series": ["The residual resistivity of Pd2Si (Fe2P type) as it loses its order", "The residual resistivity of silicides with a long-range order of about 0.9"], "method": "The Kubo–Greenwood formula, summed by our own script on the levels and velocities of plane-wave PAW DFT in VASP 6.6.1, in r²SCAN, PBEsol and LDA, all on structures that PBEsol relaxed at 400 eV on 2×2×2 k-points. Each method has one self-consistent run on each cell, on 8 other inequivalent k-points, at 400 eV, with a Gaussian smearing of 0.1 eV and the PBE PAW datasets Si and Pd. These cells have no spin, since PBEsol, begun with parallel moments, had kept none over 0.15 μB by the end of its relaxation, though its iterations can lose weak ones. A periodic cell conducts perfectly by itself, so each one's conductivity, as a mean over directions, was summed with an added scattering rate η of 0.1 to 0.5 eV (a Lorentzian's half width), and fitted to 1/(ρ + aη) + cη. The result is the cells' mean ρ, and the extrapolation is our own. The atoms are at rest, so it leaves out phonons, as well as grain boundaries, surfaces, spin–orbit coupling and localisation beyond the cell.", "structures found by": "Three supercells of different shapes each had 63 Si and 126 Pd sites. In each, 4 random atoms of each element swapped places. The long-range order is 1 less the shares of each element's sites that hold the other, so that 0 is random. Each cell was shaken and relaxed on the learned potential PET-MAD, and PBEsol then relaxed its atoms and its cell. The disorder is frozen in, and wasn't annealed. We didn't calculate whether the crystal would hold so much, or would hold it in this form, so a real film may instead have other defects, clusters or a second phase.", "our tests": "We compared about 680 of our results with about 3 defects for each 100 sites, in PBEsol, with the dilute limit by another method and program, which they needn't match exactly. In hosts with ample carriers, about 530 defects with no spin gave a median of 0.99 times that limit, with four fifths between 0.78 and 1.22 times, and all between 0.3 and 2.5. Another 70 weak scatterers, whose limit is under 5 µΩ·cm, gave 0.8 to 2.3 times, and 34 that were run with spin 0.2 to 1.9. In semimetals and other hosts with few carriers, 46 gave 0.1 to 3.3 times. That leaves out the cases that we call unresolved and ten whose guests lay in another place, and no larger amount was compared. The functionals share these errors, so their spread is no bound on them.", "lab check": "This method narrowly passed its lab check on crystals. r²SCAN (or PBEsol, for three with moments) was off by a factor of 1.32 on average, where our limit for passing is 1.35, against the measured residual resistivities of 21 crystals with 2 to 26% of vacancies or solutes. It gave 0.6 to 1.3 times the measured value, but 3.5 times for one nitride whose perfect crystal is unstable. It put in the right order all ten pairs that differ only in amount, and whose measured values differ by over 20%. None had interstitials or exchanged atoms, and none was of NiAl, TiN, Ru, Mo, Rh or Ir.", "doubts": ["Some of these results are doubtful; see the notes after them."], "results": {"r²SCAN": {"the residual resistivity, in µΩ·cm": 92.7, "the same from each cell alone, µΩ·cm": [92.3, 97.6, 88.4], "the same from η of 0.2 to 0.6 eV, µΩ·cm": 104, "the same for the perfect crystal, which should give zero, µΩ·cm": 3.5, "states at the Fermi level, per eV and atom": 0.21, "the perfect crystal's states there": 0.18, "energy over the perfect crystal, eV per atom": 0.07}, "PBEsol": {"the residual resistivity, in µΩ·cm": 94.2, "the same from each cell alone, µΩ·cm": [94.0, 98.9, 89.7], "the same from η of 0.2 to 0.6 eV, µΩ·cm": 105, "the same for the perfect crystal, which should give zero, µΩ·cm": 4.0, "states at the Fermi level, per eV and atom": 0.22, "the perfect crystal's states there": 0.19, "energy over the perfect crystal, eV per atom": 0.073}, "LDA": {"the residual resistivity, in µΩ·cm": 93.4, "the same from each cell alone, µΩ·cm": [92.9, 98.2, 89.0], "the same from η of 0.2 to 0.6 eV, µΩ·cm": 104, "the same for the perfect crystal, which should give zero, µΩ·cm": 4.0, "states at the Fermi level, per eV and atom": 0.22, "the perfect crystal's states there": 0.19, "energy over the perfect crystal, eV per atom": 0.075}}, "the methods' range, as % of their mean": 2, "each element's rough share of the states at the Fermi level within the atoms' spheres, in r²SCAN, %": {"Si": 14, "Pd": 86}, "the relaxed cells, in PBEsol": {"density, g/cm³": 9.48, "the perfect crystal's density, g/cm³": 9.61, "swelling over the perfect crystal with as many sites, % by volume (unsure by 0.5 points or more)": 1.3, "the largest principal strain of any cell against the perfect crystal, at equal volumes, % (unsure by up to 2 points)": 4.2, "rms move of the atoms from their sites, Å": 0.43, "shortest and typical distance from an atom of the first element to the nearest of the second, Å": {"Si–Si": [2.48, 3.3], "Si–Pd": [2.3, 2.39], "Pd–Pd": [2.56, 2.77]}}, "the first cell": {"vectors, Å": [[0.043, -11.381, 6.721], [-9.898, 5.717, 6.704], [-9.906, -5.669, -10.106]], "atoms, Å": [["Si", -13.18, -7.55, -0.13], ["Si", -9.91, -9.47, 0.97], ["Si", -13.12, -11.24, 1.69], ["Si", -13.26, -7.45, 3.38], ["Si", -13.45, 0.14, -1.66], ["Si", -16.54, -1.86, -0.02], ["Si", -13.2, -3.71, -0.08], ["Si", -16.39, -5.58, 1.61], ["Si", -6.61, -7.69, -3.37], ["Si", -13.2, -3.67, 3.53], ["Si", -6.71, -11.35, -1.63], ["Si", -6.57, -7.58, 0.06], ["Si", -13.2, -3.73, 6.55], ["Si", -6.65, -11.26, 1.79], ["Si", -6.55, -7.45, 3.33], ["Si", -3.21, -9.48, 3.37], ["Si", -6.37, -11.51, 5.18], ["Si", -9.87, -13.15, -0.05], ["Si", -6.73, -3.73, -6.67], ["Si", -9.87, -5.66, -5.05], ["Si", -9.66, -1.91, -2.79], ["Si", -6.73, -3.73, -3.7], ["Si", -9.84, -5.9, -1.68], ["Si", -12.27, -1.63, -3.33], ["Si", -6.77, -3.92, 0.04], ["Si", -10.04, -5.64, 1.66], ["Si", -9.9, -1.89, 2.4], ["Si", -6.67, -3.81, 3.29], ["Si", -9.93, -5.62, 5.03], ["Si", -9.83, -1.87, 6.42], ["Si", -6.57, -3.78, 6.83], ["Si", -9.84, -5.49, 8.39], ["Si", -9.83, -1.83, 10.18], ["Si", -16.47, -9.42, 0.01], ["Si", -9.91, -5.7, 11.88], ["Si", -13.28, -7.56, 6.6], ["Si", -13.18, -0.01, 1.86], ["Si", -13.13, -7.43, 9.31], ["Si", -9.86, 1.69, 3.17], ["Si", -3.32, -2.53, -1.45], ["Si", -9.81, 1.86, 6.85], ["Si", -3.06, -5.96, 1.59], ["Si", -4.31, -3.52, 1.61], ["Si", -3.1, -1.87, 3.46], ["Si", -9.85, -9.48, -6.76], ["Si", -3.33, -5.57, 5.01], ["Si", -13.18, -7.63, -3.26], ["Si", -9.88, -9.49, -3.28], ["Si", -13.13, -11.35, -1.67], ["Si", -6.58, -7.5, 6.74], ["Si", -3.41, -9.29, 6.64], ["Si", -6.43, 0.01, 1.67], ["Si", -2.1, -0.25, 0.02], ["Si", -6.3, -7.68, 10.24], ["Si", -13.14, -3.73, -6.71], ["Si", -6.53, -0.2, 4.94], ["Si", -8.87, -7.28, 10.03], ["Si", -16.49, -1.88, -3.3], ["Si", -13.27, -4.05, -3.55], ["Si", -16.51, -5.62, -1.74], ["Si", -9.88, -13.21, -3.48], ["Si", -16.46, -9.35, 3.27], ["Si", -9.85, -5.55, -8.42], ["Pd", -8.43, -11.22, 0.13], ["Pd", -15.58, -7.11, -0.09], ["Pd", -12.13, -9.88, 0.04], ["Pd", -10.64, -11.8, 1.91], ["Pd", -14.49, -9.03, 1.58], ["Pd", -11.51, -7.7, 1.65], ["Pd", -9.94, -9.42, 3.33], ["Pd", -8.19, -11.34, 3.67], ["Pd", -15.61, -7.1, 3.36], ["Pd", -12.55, -9.73, 3.43], ["Pd", -11.01, -0.14, -1.93], ["Pd", -14.76, -9.16, 5.11], ["Pd", -11.44, -7.71, 5.05], ["Pd", -11.68, -5.64, -0.18], ["Pd", -9.03, -7.2, -6.83], ["Pd", -15.57, -4.04, -0.12], ["Pd", -13.88, -5.58, 1.6], ["Pd", -7.78, -9.08, -5.11], ["Pd", -14.37, -2.33, 1.79], ["Pd", -11.72, -5.59, 3.4], ["Pd", -9.0, -7.24, -3.44], ["Pd", -15.59, -4.2, 3.43], ["Pd", -13.93, -5.7, 5.13], ["Pd", -7.92, -9.1, -1.68], ["Pd", -4.7, -7.82, -1.69], ["Pd", -11.65, -5.65, 6.84], ["Pd", -9.07, -7.32, 0.17], ["Pd", -5.74, -9.84, -0.05], ["Pd", -4.01, -11.12, 1.65], ["Pd", -7.59, -9.0, 1.8], ["Pd", -4.43, -8.02, 1.71], ["Pd", -11.62, -5.71, 10.06], ["Pd", -9.04, -7.0, 3.37], ["Pd", -5.57, -9.9, 3.52], ["Pd", -3.85, -11.43, 5.17], ["Pd", -7.57, -8.83, 5.0], ["Pd", -4.72, -7.69, 5.01], ["Pd", -15.03, -0.07, 0.1], ["Pd", -12.24, -12.88, -0.08], ["Pd", -9.15, -4.01, -6.73], ["Pd", -7.47, -5.61, -5.17], ["Pd", -11.27, -3.31, -4.89], ["Pd", -8.09, -13.46, 1.82], ["Pd", -5.29, -5.74, -3.58], ["Pd", -9.04, -4.21, -3.23], ["Pd", -7.26, -5.95, -1.6], ["Pd", -11.49, -3.43, -1.9], ["Pd", -7.61, -2.3, -1.61], ["Pd", -9.91, -1.84, -0.1], ["Pd", -5.07, -5.64, 0.28], ["Pd", -12.53, -1.38, -0.01], ["Pd", -9.1, -4.33, -0.11], ["Pd", -7.37, -5.62, 1.72], ["Pd", -11.49, -3.56, 1.62], ["Pd", -7.67, -2.31, 1.59], ["Pd", -4.94, -5.52, 3.14], ["Pd", -12.06, -1.52, 3.4], ["Pd", -9.13, -4.03, 3.27], ["Pd", -7.2, -5.51, 4.94], ["Pd", -11.16, -3.51, 5.08], ["Pd", -7.64, -2.34, 4.98], ["Pd", -5.07, -5.62, 6.83], ["Pd", -12.22, -1.56, 6.56], ["Pd", -8.92, -4.12, 6.69], ["Pd", -7.35, -5.77, 8.63], ["Pd", -11.01, -3.29, 8.42], ["Pd", -7.93, -2.22, 8.47], ["Pd", -14.91, -11.37, 0.08], ["Pd", -2.34, -7.25, 3.52], ["Pd", -9.02, -4.12, 10.23], ["Pd", -17.33, -11.64, 1.51], ["Pd", -1.45, -9.43, 5.24], ["Pd", -17.69, -7.84, 1.63], ["Pd", -9.85, -9.5, 6.25], ["Pd", -8.1, 0.09, 0.07], ["Pd", -5.82, -12.83, 0.12], ["Pd", -12.45, -9.81, 6.73], ["Pd", -10.68, 0.2, 1.57], ["Pd", -14.6, 2.24, 1.61], ["Pd", -10.71, -7.84, 8.48], ["Pd", -13.26, 0.29, 4.96], ["Pd", -8.3, -0.13, 3.23], ["Pd", -5.56, -12.85, 3.29], ["Pd", -12.3, 1.86, 3.19], ["Pd", -10.5, 0.29, 5.06], ["Pd", -5.3, -3.72, -1.79], ["Pd", -10.76, 3.35, 4.95], ["Pd", -8.25, -0.05, 6.61], ["Pd", -5.31, -1.78, 0.18], ["Pd", -2.33, -3.99, 0.22], ["Pd", -10.5, -0.14, 8.33], ["Pd", -1.37, -1.9, 1.64], ["Pd", -18.21, -5.62, 0.0], ["Pd", -5.46, -1.68, 3.09], ["Pd", -2.39, -4.16, 3.16], ["Pd", -10.6, -11.21, -5.09], ["Pd", -4.54, -3.44, 5.04], ["Pd", -11.09, -8.01, -5.13], ["Pd", -8.31, -11.32, -3.45], ["Pd", -15.6, -7.25, -3.27], ["Pd", -12.31, -9.84, -3.35], ["Pd", -10.55, -11.46, -1.77], ["Pd", -14.4, -9.16, -1.58], ["Pd", -11.13, -7.97, -1.68], ["Pd", -8.92, -7.01, 6.65], ["Pd", -5.67, -9.8, 6.73], ["Pd", -3.84, 0.23, 1.64], ["Pd", -7.71, -8.9, 8.57], ["Pd", -4.54, -7.89, 8.44], ["Pd", -11.62, -5.56, -6.62], ["Pd", -5.6, 1.46, 3.48], ["Pd", -13.94, -5.94, -5.05], ["Pd", -8.04, 2.29, 4.84], ["Pd", -14.17, -2.2, -4.93], ["Pd", -11.62, -5.8, -3.42], ["Pd", -18.87, -1.49, -3.27], ["Pd", -15.69, -4.15, -3.57], ["Pd", -13.94, -5.59, -1.78], ["Pd", -17.78, -3.48, -1.74], ["Pd", -14.33, -2.2, -1.98], ["Pd", -15.06, -11.31, 3.21], ["Pd", -2.41, -7.14, 6.62], ["Pd", -18.83, -9.75, 3.27], ["Pd", -17.22, 0.19, -1.68], ["Pd", -11.31, -14.98, -1.92], ["Pd", -7.97, -13.48, -1.67]]}, "notes_on_the_results": {"doubts": ["In our other runs, in r²SCAN, this crystal distorted easily beside a defect, so part of the value may come from the host's own distortion.", "A cell changed its shape by 4%, which a film's surroundings might not allow."]}, "run_times": ["relaxations with the learned potential PET-MAD, and not DFT, 4 runs (189 atoms): 47 to 1,125 s each on 4 vCPUs (AMD EPYC).", "PBEsol test for moments, in VASP, 4 runs (189 atoms): 985 to 2,392 s each on 32 vCPUs (AMD EPYC).", "PBEsol relaxation, in VASP, 6 runs (189 atoms): 783 to 4,930 s each on 32 vCPUs (AMD EPYC, Intel Xeon).", "r²SCAN single point with optical matrix elements, in VASP, 6 runs (189 atoms): 1,587 to 2,737 s each on 32 vCPUs (AMD EPYC, Intel Xeon).", "PBEsol single point with optical matrix elements, in VASP, 6 runs (189 atoms): 1,007 to 1,851 s each on 32 vCPUs (AMD EPYC, Intel Xeon).", "LDA single point with optical matrix elements, in VASP, 6 runs (189 atoms): 772 to 2,468 s each on 32 vCPUs (AMD EPYC, Intel Xeon)."]}